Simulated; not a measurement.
{"title": "B(C₂H₅)₃(g) + H* → B(C₂H₅)₂* + C₂H₆(g), at a surface N adatom on H-covered AlN(0001)-2×2 with N adatoms", "sort": "exchange with a surface group", "process": "epitaxy on AlN from the vapour, or its doping, pretreatment or contamination", "equation": "B(C₂H₅)₃(g) + H* → B(C₂H₅)₂* + C₂H₆(g)", "surface": "H-covered AlN(0001)-2×2 with N adatoms: the face that ends in Al, with one adatom over a hollow and one rest atom in each 2×2 unit. Each dangling bond bears H. The site is a surface N atom. In the equation, * marks a group on the surface.", "molecules": ["triethylborane"], "series": [{"series": "exchange with a surface group, as the reaction changes (crystal: AlN; face: (0001)-2×2 with N adatoms; cover of the other sites: H; at a surface N adatom)", "what_changes": "the reaction", "here": "B(C₂H₅)₃(g) + H* → B(C₂H₅)₂* + C₂H₆(g)"}, {"series": "exchange with a surface group, as the crystal changes (reaction: B(C₂H₅)₃(g) + H* → B(C₂H₅)₂* + C₂H₆(g); face: (0001)-2×2 with N adatoms; cover of the other sites: H; at a surface N adatom)", "what_changes": "the crystal", "here": "AlN"}, {"series": "exchange with a surface group, as the face changes (reaction: B(C₂H₅)₃(g) + H* → B(C₂H₅)₂* + C₂H₆(g); crystal: AlN; cover of the other sites: H)", "what_changes": "the face", "here": "(0001)-2×2 with N adatoms, at a surface N adatom"}], "method": {"slab": "The slab has 8 atomic layers, and was built at the bulk's r²SCAN+rVV10 lattice constants. Its lowest two layers are held, as is the underside's ending of H on three dangling bonds in four and BF₃ on the fourth. The top's reconstruction and cover were chosen, and weren't tested against others. For this record DFT relaxed all but the 45 held atoms of the slab's 126 (Al₄₈B₃N₅₁H₁₅F₉), in a periodic cell of 10.75 by 10.75 Å at 120° (1.00 nm²) that is 30 Å high. Any DFT that went into making the slab beforehand, as for its lattice constants, was done in our DFT code, another plane-wave PAW code.", "dft": "Plane-wave PAW DFT in VASP 6.6.1, with a cutoff of 500 eV, a 2×2 mesh of k-points shifted from Γ by 0.5 and 0.5 of a step, Gaussian smearing of 0.02 eV and a dipole correction. Each gas is one molecule in a box, at the same cutoff. The PAW datasets are VASP's Al, B_GW, C_GW_new, F_GW_new, H_GW and N_GW_new, whose projectors are applied in real space on slabs. Structures were converged on r²SCAN+rVV10's own forces, to 0.03 eV/Å unless a doubt says otherwise, by our optimiser, in which a learned potential only chooses the next point. Each energy is then a single point from a fresh start, with its total moment held at a whole number. Where a closed shell on a slab had orbitals that polarise easily, or a narrow gap, a start with opposed moments was tried too, and a triplet if that won, if the gap was narrow or, in r²SCAN+rVV10, if one atom had filled and empty levels close together. A molecule with a small gap was tried at other total moments. Other methods began from r²SCAN+rVV10's moments, and on a slab kept an open shell's total. The lowest state is given, and that search can miss a lower one. The values in HSE06-D3(BJ), rev-vdW-DF2 and RPBE are such single points on r²SCAN+rVV10's structures, and not those methods' own minima or saddles. RPBE has no dispersion term, so can put a state that dispersion binds, as it does a large adsorbed molecule, far too high. Short launches in RPBE start each run, seed its spins, and print the charges of r²SCAN+rVV10's orbitals, which they then hold still. Their energies and forces, of which VASP can warn, aren't used.", "search": "Paths were searched with the potential PET-MAD (PET-MAD-S 1.6, learned from r²SCAN without spin), with D3(BJ) added. From 1 choice of reacting atoms it relaxed 154 poses with the bonds half made, tried to climb from 30 of them to saddles, and drove the bonds from 10 other starts, and found 24 paths, repeats included. 3 of the lowest paths were then tried in DFT. The record gives one that runs downhill from the gas if there is one, and otherwise the lowest, preferring those without side reactions. Each saddle has a negative curvature in DFT, and was followed down on both sides. A lower path, or another reaction altogether, may exist. Any barrier between the gas and the path's start wasn't searched for in DFT.", "zero_point_terms": "They are harmonic, from the vibrations of 19 atoms at and around the reacting bonds, with all the others held. Each is for r²SCAN+rVV10's own states, and needn't suit a method whose value is between others. None is given for a value whose free molecule isn't wholly among those atoms. DFT's are from central differences of 0.03 Å, which soften the turning of an X–H, so that a free H₂'s or HF's reads up to about 200i cm⁻¹. "}, "known_errors": ["This sort of step hasn't been checked against measurements. Where 17 of our saddles' energies from the gas were set against experiments, mostly for small molecules on silicon and metals, r²SCAN+rVV10 was off by 0.38 eV on average (70% of their mean size), and too low in 16. On the same structures the error was 0.30 eV (55%) in rev-vdW-DF2, 0.28 eV (51%) in RPBE. These checks, and any counts of repeated searches, are from calculations in our DFT code, another code. On our DFT code's structures for 81 cases, VASP's barriers and energies differed from that code's by a mean 0.016 eV in r²SCAN+rVV10 (1.4% of their mean size), by 0.009 eV or less in HSE06-D3(BJ) and RPBE (under 1%), and by 0.031 eV in rev-vdW-DF2 (3%). In the 38 quickest of 64 cases that were repeated whole, r²SCAN+rVV10's values differed by a median 0.013 eV (1%). But three of those searches ended with another path or site, and had values up to fourfold, or 1.5 eV, apart.", "In 94 random steps of this kind, a second search with two to four times the tries found a path more than 0.1 eV lower, or one with no barrier, in 6, where barriers averaged 1.0 eV. Six slower ones hadn't ended, and neither search can find a mechanism that wasn't among its routes.", "In our DFT code, a finer k-mesh moved barriers and reaction energies by under 0.01 eV on average (under 1%), and by 0.17 eV at most.", "Energies are electronic ones, extrapolated to no smearing, with no zero-point, thermal or entropy terms and no spin–orbit coupling. They hold for this slab and coverage, and the slab's size wasn't varied for this case."], "doubts": ["Some of these results are doubtful; see the notes after them."], "reacting_bonds": {"site_and_mechanism": "the molecule's C atom bonds to the surface group's H atom, and the rest of the molecule stays on the surface", "bonds_to_form": ["C128–H125"], "bonds_to_break": ["B127–C128", "N119–H125"], "pairs_that_the_search_drew_together": ["B127–N119"]}, "outcome": "Two saddles were found on the path.", "values": [{"quantity": "barrier", "definition": "The energy of saddle 2 less that of intermediate 2. It's the path's largest rise from a minimum to a later saddle.", "eV": {"r²SCAN+rVV10": 1.28, "HSE06-D3(BJ)": 1.41, "rev-vdW-DF2": 1.22, "RPBE": 1.05}, "agreement": "The slab's 3 methods with dispersion span 0.19 eV, or 15% of r²SCAN+rVV10's value.", "zero_point_term_to_add_eV": {"r²SCAN+rVV10": -0.14}}, {"quantity": "saddle's energy from the gas", "definition": "The energy of saddle 2 less that of the reactants apart. It's negative where the saddle lies below the gas's level. In RPBE, another of the path's saddles or minima gives a larger value, which is the one given.", "eV": {"r²SCAN+rVV10": -0.76, "HSE06-D3(BJ)": -0.97, "rev-vdW-DF2": -0.66, "RPBE": 0.95}, "agreement": "The slab's 3 methods with dispersion agree on the sign, and span 0.31 eV, or 41% of r²SCAN+rVV10's value. RPBE, without dispersion, has the opposite sign to r²SCAN+rVV10."}, {"quantity": "reverse barrier, out of an earlier well", "definition": "The energy of saddle 1 less that of intermediate 2. It's the largest such rise on the way back from the path's end. In RPBE, another of the path's saddles or minima gives a larger value, which is the one given. Intermediate 2 comes before the step's own change is complete, and from the path's end back to it the largest rise is only 0.86 eV in r²SCAN+rVV10.", "eV": {"r²SCAN+rVV10": 1.27, "HSE06-D3(BJ)": 1.31, "rev-vdW-DF2": 1.23, "RPBE": 1.34}, "agreement": "The slab's 3 methods with dispersion span 0.08 eV, or 6% of r²SCAN+rVV10's value.", "zero_point_term_to_add_eV": {"r²SCAN+rVV10": -0.02}}, {"quantity": "adsorption energy", "definition": "The energy of the adsorbed complex less that of the reactants apart. It's negative where the gas binds. The value includes a change of the surface's own, in which Al10–N119 parted. Only places near the reacting sites were searched.", "eV": {"r²SCAN+rVV10": -1.22, "HSE06-D3(BJ)": -1.56, "rev-vdW-DF2": -1.14, "RPBE": 0.37}, "agreement": "The slab's 3 methods with dispersion agree on the sign, and span 0.42 eV, or 34% of r²SCAN+rVV10's value. RPBE, without dispersion, has the opposite sign to r²SCAN+rVV10."}, {"quantity": "reaction energy", "definition": "The energy of the products apart less that of the reactants apart. It's negative where the step releases energy. The surface after was relaxed from this path's end, and may not be in its lowest form.", "eV": {"r²SCAN+rVV10": -1.28, "HSE06-D3(BJ)": -1.43, "rev-vdW-DF2": -1.24, "RPBE": -0.69}, "agreement": "The slab's 3 methods with dispersion agree on the sign, and span 0.19 eV, or 15% of r²SCAN+rVV10's value. RPBE, without dispersion, has the same sign as r²SCAN+rVV10."}, {"quantity": "reaction energy to the lowest product found", "definition": "The same equation's energy, to the lowest product of a separate search over sites and conformers, which a learned potential proposed and DFT relaxed. No path to that product was calculated. This case's series take this value. In it N119 is bonded to B127, Al10, Al6 and Al7; B127 is bonded to N119, C142 and C135. It's the lower of the two in r²SCAN+rVV10, but in RPBE the product of the plain reaction energy lies lower.", "eV": {"r²SCAN+rVV10": -1.35, "HSE06-D3(BJ)": -1.51, "rev-vdW-DF2": -1.3, "RPBE": -0.63}, "agreement": "The slab's 3 methods with dispersion agree on the sign, and span 0.21 eV, or 16% of r²SCAN+rVV10's value. RPBE, without dispersion, has the same sign as r²SCAN+rVV10."}, {"quantity": "reaction energy before anything leaves", "definition": "The energy of the path's end less that of the reactants apart.", "eV": {"r²SCAN+rVV10": -1.62, "HSE06-D3(BJ)": -1.84, "rev-vdW-DF2": -1.54, "RPBE": -0.39}, "agreement": "The slab's 3 methods with dispersion agree on the sign, and span 0.30 eV, or 19% of r²SCAN+rVV10's value. RPBE, without dispersion, has the same sign as r²SCAN+rVV10."}, {"quantity": "desorption energy of what leaves", "definition": "The energy of the products apart less that of the path's end. It includes the surface's relaxation afterwards, and no barrier to it was searched for.", "eV": {"r²SCAN+rVV10": 0.34, "HSE06-D3(BJ)": 0.4, "rev-vdW-DF2": 0.3, "RPBE": -0.3}, "agreement": "The slab's 3 methods with dispersion agree on the sign, and span 0.10 eV, or 29% of r²SCAN+rVV10's value. RPBE, without dispersion, has the opposite sign to r²SCAN+rVV10.", "zero_point_term_to_add_eV": {"r²SCAN+rVV10": 0.0}}], "rate_constants": {"about": "log₁₀ of rates in s⁻¹ over one saddle at one site, by harmonic transition-state theory. Each takes its method's energies, and r²SCAN+rVV10's quantum vibrations of the atoms that the zero-point terms cover, with those under 50 cm⁻¹ raised to that. The spread is that of the methods with dispersion. It isn't the whole error, since tunnelling, other paths, anharmonic motion and the other atoms' entropy are left out. None is given where a barrier is too low for the theory, or from a molecule that the method binds by under 3kT. They haven't been checked against measurements, and aren't rates of growth or etching.", "tables": [{"of": "From intermediate 2 over saddle 2.", "rates": [{"celsius": 1100, "log10_per_second": {"r²SCAN+rVV10": 9.5, "HSE06-D3(BJ)": 9.0, "rev-vdW-DF2": 9.7, "RPBE": null}, "spread_in_decades": 0.7}, {"celsius": 1350, "log10_per_second": {"r²SCAN+rVV10": 10.2, "HSE06-D3(BJ)": 9.7, "rev-vdW-DF2": 10.3, "RPBE": null}, "spread_in_decades": 0.6}, {"celsius": 1600, "log10_per_second": {"r²SCAN+rVV10": 10.7, "HSE06-D3(BJ)": 10.3, "rev-vdW-DF2": 10.8, "RPBE": null}, "spread_in_decades": 0.5}]}, {"of": "Backwards from intermediate 2 over saddle 1. In RPBE another saddle or minimum gives a larger rise, so there the step is probably slower.", "rates": [{"celsius": 1100, "log10_per_second": {"r²SCAN+rVV10": 7.9, "HSE06-D3(BJ)": 7.7, "rev-vdW-DF2": 8.0, "RPBE": null}, "spread_in_decades": 0.3}, {"celsius": 1350, "log10_per_second": {"r²SCAN+rVV10": 8.6, "HSE06-D3(BJ)": 8.5, "rev-vdW-DF2": 8.7, "RPBE": null}, "spread_in_decades": 0.2}, {"celsius": 1600, "log10_per_second": {"r²SCAN+rVV10": 9.1, "HSE06-D3(BJ)": 9.0, "rev-vdW-DF2": 9.2, "RPBE": null}, "spread_in_decades": 0.2}]}]}, "notes": ["Where two minima follow each other on the path, the saddle between them wasn't located. They can differ in conformation or in bonding.", "HSE06-D3(BJ)'s exact exchange is on VASP's coarser grid (PRECFOCK = Fast). "], "states": {"about": "All of these are r²SCAN+rVV10's, unless a key names another method. An atom's number is its place in the cell, and a bonded neighbour is any atom within about 1.3 times the sum of the covalent radii, which at a saddle can be a mere contact. Energies count from the surface before the step, with any arriving gas far away. An imaginary wavenumber is from DFT's curvature along a direction that the optimiser's model gave, so its size is roughly a lower limit. Stiff vibrations are the harmonic ones above 1300 cm⁻¹, of the atoms around the reacting bonds alone. A slab's gap and edges are those of the whole thin slab at its k-points, surface states and underside included, so they aren't the material's own. Those points omit Γ, so they can overstate even the slab's gap, and serve only to compare states. Where a molecule has no bound empty level, its LUMO is a state of its box. The dipole is the whole cell's, and is positive where its positive end is on top. Bader's charges are from VASP's smooth valence density, in basins that critic2 found, and in tests lay up to 0.23 e from those of our DFT code (about 6% of Si's, and 10% of H's). ", "in_order": [{"state": "the surface before the step", "is": "a minimum", "lengths_Å": {"N119–H125": 1.01}, "stiff_vibrations_per_cm": [3536], "bonded_neighbours_Å": {"N119": "H125 1.01, Al10 1.99, Al7 2.00, Al6 2.00", "H125": "N119 1.01"}, "bader_charges_e": {"N119": -2.0, "H125": 0.44}, "gap_eV": {"r²SCAN+rVV10": 4.35, "HSE06-D3(BJ)": 5.1}, "band_edges_from_the_vacuum_eV": {"r²SCAN+rVV10": {"highest_filled": -6.34, "lowest_empty": -1.99}, "HSE06-D3(BJ)": {"highest_filled": -6.87, "lowest_empty": -1.77}}, "dipole_e_Å": 1.11}, {"state": "the arriving gas", "is": "a molecule of BC₆H₁₅", "lengths_Å": {"B127–C128": 1.57}, "bonded_neighbours_Å": {"B127": "C142 1.57, C135 1.57, C128 1.57", "C128": "H133 1.10, H134 1.10, C129 1.54, B127 1.57"}, "bader_charges_e": {"B127": 2.0, "C128": -0.56}, "homo_lumo_gap_eV": {"r²SCAN+rVV10": 5.9, "HSE06-D3(BJ)": 6.75}}, {"state": "the adsorbed complex", "is": "a minimum off the path, the lowest that was found with the gas whole, which may lie at another site", "energy_eV": -1.22, "lengths_Å": {"B127–C128": 1.64, "B127–N119": 1.6, "C142–Al10": 2.32}, "bonded_neighbours_Å": {"Al10": "N20 1.88, N22 1.88, N24 1.89, H148 1.93, H147 2.00, C142 2.32", "N119": "H125 1.03, B127 1.60, Al7 1.97, Al6 1.99", "B127": "N119 1.60, C135 1.64, C128 1.64, C142 1.66", "C128": "H133 1.10, H134 1.10, C129 1.53, B127 1.64", "C142": "H147 1.12, H148 1.12, C143 1.52, B127 1.66, Al10 2.32"}, "bader_charges_e": {"Al10": 2.39, "N119": -1.95, "B127": 2.0, "C128": -0.42, "C142": -0.48, "sum over the atoms from the gas": -0.13}, "gap_eV": {"r²SCAN+rVV10": 3.45, "HSE06-D3(BJ)": 4.25}, "dipole_e_Å": 0.73, "other_bonds_since_the_reactants": "Al10–C142, Al10–H147 and Al10–H148 formed, and Al10–N119 parted"}, {"state": "the path's start", "is": "a minimum", "energy_eV": -0.79, "lengths_Å": {"C128–H125": 3.64, "B127–C128": 1.74, "N119–H125": 1.03, "B127–N119": 1.57}, "other_bonds_since_the_reactants": "Al7–C128 and Al7–H133 formed, and Al7–N119 parted"}, {"state": "saddle 1", "is": "a saddle", "energy_eV": -0.77, "lengths_Å": {"C128–H125": 3.78, "B127–C128": 1.94, "N119–H125": 1.03, "B127–N119": 1.54}, "angles_deg": {"B127–C128–H125": 19, "N119–H125–C128": 29}, "bonded_neighbours_Å": {"N119": "H125 1.03, B127 1.54, Al10 1.99, Al6 1.99", "H125": "N119 1.03", "B127": "N119 1.54, C142 1.62, C135 1.63, C128 1.94", "C128": "H134 1.09, H133 1.11, C129 1.54, B127 1.94, Al7 2.13"}, "bader_charges_e": {"N119": -2.0, "H125": 0.42, "B127": 1.98, "C128": -0.72}, "gap_eV": {"r²SCAN+rVV10": 4.14, "HSE06-D3(BJ)": 4.95}, "dipole_e_Å": 1.01, "other_bonds_since_the_reactants": "Al7–C128 formed, and Al7–N119 parted"}, {"state": "intermediate 1", "is": "a minimum", "energy_eV": -1.46, "lengths_Å": {"C128–H125": 4.1, "B127–C128": 2.81, "N119–H125": 1.05, "B127–N119": 1.48}, "other_bonds_since_the_reactants": "Al7–C128 formed, and Al7–N119 parted"}, {"state": "intermediate 2", "is": "a minimum", "energy_eV": -2.03, "lengths_Å": {"C128–H125": 2.27, "B127–C128": 4.34, "N119–H125": 1.02, "B127–N119": 1.57}, "bonded_neighbours_Å": {"N119": "H125 1.02, B127 1.57, Al10 2.00, Al6 2.00", "H125": "N119 1.02", "B127": "H123 1.38, N119 1.57, C142 1.61, C135 1.62", "C128": "H133 1.10, H134 1.10, C129 1.53, Al7 2.01"}, "bader_charges_e": {"N119": -1.96, "H125": 0.42, "B127": 1.98, "C128": -0.57}, "gap_eV": {"r²SCAN+rVV10": 4.1, "HSE06-D3(BJ)": 4.89}, "dipole_e_Å": 1.02, "other_bonds_since_the_reactants": "Al7–C128 and H123–B127 formed, and Al7–N119 parted"}, {"state": "saddle 2", "is": "a saddle", "energy_eV": -0.76, "lengths_Å": {"C128–H125": 1.34, "B127–C128": 3.21, "N119–H125": 1.43, "B127–N119": 1.43}, "angles_deg": {"B127–C128–H125": 33, "N119–H125–C128": 167}, "imaginary_wavenumber_per_cm": 1129, "bonded_neighbours_Å": {"N119": "B127 1.43, Al10 1.95, Al6 1.98", "H125": "C128 1.34, Al7 1.98", "B127": "N119 1.43, C142 1.59, C135 1.60", "C128": "H134 1.10, H133 1.10, H125 1.34, C129 1.52, Al7 2.19"}, "bader_charges_e": {"N119": -2.13, "H125": 0.29, "B127": 2.06, "C128": -0.47}, "gap_eV": {"r²SCAN+rVV10": 4.01, "HSE06-D3(BJ)": 4.77}, "dipole_e_Å": 1.12, "other_bonds_since_the_reactants": "Al7–H125 and Al7–C128 formed, and Al7–N119 parted"}, {"state": "the path's end", "is": "a minimum", "energy_eV": -1.62, "lengths_Å": {"C128–H125": 1.1, "B127–C128": 3.66, "N119–H125": 3.43, "B127–N119": 1.43}, "bonded_neighbours_Å": {"N119": "B127 1.43, Al10 1.99, Al6 2.01, Al7 2.06", "H125": "C128 1.10", "B127": "N119 1.43, C142 1.59, C135 1.59", "C128": "H134 1.09, H133 1.09, H125 1.10, C129 1.52"}, "bader_charges_e": {"N119": -2.29, "H125": -0.03, "B127": 2.07, "C128": 0.03}, "gap_eV": {"r²SCAN+rVV10": 3.87, "HSE06-D3(BJ)": 4.68}, "dipole_e_Å": 1.13}, {"state": "the surface after the step", "is": "a minimum", "lengths_Å": {"B127–N119": 1.43}, "stiff_vibrations_per_cm": [1313, 1417, 1423, 2939, 2974, 2978, 3025], "bonded_neighbours_Å": {"N119": "B127 1.43, Al10 1.99, Al6 2.00, Al7 2.06", "B127": "N119 1.43, C142 1.59, C135 1.59"}, "bader_charges_e": {"N119": -2.29, "B127": 2.07}, "gap_eV": {"r²SCAN+rVV10": 3.73, "HSE06-D3(BJ)": 4.54}, "band_edges_from_the_vacuum_eV": {"r²SCAN+rVV10": {"highest_filled": -5.77, "lowest_empty": -2.04}, "HSE06-D3(BJ)": {"highest_filled": -6.37, "lowest_empty": -1.82}}, "dipole_e_Å": 1.04}, {"state": "the leaving gas", "is": "a molecule of C₂H₆", "lengths_Å": {"C128–H125": 1.09}, "bonded_neighbours_Å": {"H125": "C128 1.09", "C128": "H133 1.09, H125 1.09, H134 1.09, C129 1.52"}, "bader_charges_e": {"H125": -0.05, "C128": 0.14}, "homo_lumo_gap_eV": {"r²SCAN+rVV10": 8.34, "HSE06-D3(BJ)": 8.75}}]}, "structures": {"about": "Positions in Å of the reacting groups and the atoms that hold them, with the vacuum along +z. The slab is periodic in its plane, so two bonded atoms may be printed a cell apart. The minima and saddles are r²SCAN+rVV10's.", "the path's start": "Al6 3.59 3.27 16.15; Al7 0.86 4.62 16.15; Al10 3.57 6.04 16.17; N119 3.35 4.65 17.55; H125 4.28 4.66 18.00; B127 2.39 4.32 18.75; C128 0.68 4.33 18.41; C129 -0.25 5.52 18.69; H130 -1.31 5.22 18.72; H131 0.00 5.95 19.66; H132 -0.15 6.37 17.99; H133 0.20 3.62 17.69; H134 0.50 3.64 19.24; C135 2.81 2.79 19.17; C136 2.10 2.14 20.36; H137 2.57 1.19 20.65; H138 2.13 2.79 21.23; H139 1.05 1.91 20.13; H140 2.71 2.10 18.30; H141 3.89 2.83 19.38; C142 2.64 5.35 19.99; C143 2.85 6.82 19.63; H144 3.00 7.45 20.51; H145 3.74 6.95 19.00; H146 2.00 7.24 19.08; H147 1.84 5.27 20.74; H148 3.54 4.99 20.52", "saddle 1": "Al6 3.59 3.26 16.13; Al7 0.87 4.63 16.22; Al10 3.57 6.04 16.16; N119 3.38 4.64 17.55; H125 4.32 4.65 17.97; B127 2.46 4.34 18.75; C128 0.57 4.38 18.32; C129 -0.37 5.53 18.73; H130 -1.40 5.19 18.88; H131 -0.03 5.98 19.66; H132 -0.38 6.38 18.03; H133 -0.01 3.57 17.81; H134 0.69 3.78 19.22; C135 2.78 2.81 19.22; C136 2.02 2.22 20.40; H137 2.42 1.25 20.70; H138 2.07 2.88 21.27; H139 0.96 2.06 20.17; H140 2.67 2.11 18.36; H141 3.85 2.81 19.45; C142 2.62 5.41 19.96; C143 2.82 6.87 19.56; H144 2.96 7.52 20.43; H145 3.73 6.99 18.95; H146 1.98 7.26 18.99; H147 1.79 5.33 20.68; H148 3.50 5.08 20.52", "saddle 2": "Al6 3.58 3.29 16.16; Al7 0.85 4.63 16.13; Al10 3.58 6.03 16.19; N119 3.31 4.67 17.56; H125 1.91 4.54 17.80; B127 3.84 4.45 18.86; C128 0.68 4.33 18.29; C129 0.18 5.51 19.12; H130 -0.47 6.18 18.55; H131 -0.37 5.17 20.00; H132 1.02 6.12 19.45; H133 -0.17 3.72 17.93; H134 1.18 3.59 18.93; C135 3.96 2.95 19.39; C136 3.75 2.71 20.89; H137 3.88 1.66 21.17; H138 4.45 3.30 21.49; H139 2.74 3.00 21.19; H140 3.29 2.28 18.82; H141 4.98 2.63 19.13; C142 4.24 5.62 19.85; C143 4.30 7.03 19.27; H144 4.50 7.80 20.02; H145 5.11 7.10 18.53; H146 3.36 7.30 18.77; H147 3.51 5.60 20.68; H148 5.20 5.37 20.33", "the path's end": "Al6 3.50 3.26 16.11; Al7 1.10 4.66 16.14; Al10 3.50 6.06 16.15; N119 2.76 4.66 17.35; H125 -0.15 3.40 18.67; B127 3.00 4.42 18.75; C128 -0.52 3.89 19.58; C129 -1.32 5.15 19.28; H130 -2.21 4.93 18.67; H131 -1.68 5.62 20.20; H132 -0.71 5.90 18.76; H133 -1.13 3.15 20.11; H134 0.35 4.11 20.20; C135 3.22 2.91 19.22; C136 3.02 2.54 20.69; H137 3.28 1.49 20.88; H138 3.65 3.15 21.35; H139 1.99 2.68 21.00; H140 2.62 2.23 18.59; H141 4.27 2.71 18.95; C142 3.21 5.60 19.79; C143 3.62 6.94 19.19; H144 3.76 7.72 19.94; H145 4.58 6.85 18.66; H146 2.86 7.31 18.49; H147 2.27 5.72 20.34; H148 3.94 5.30 20.55"}, "notes_on_the_results": {"doubts": ["The path's start lies 0.43 eV above the adsorbed complex. No path up to it was converged, so a higher saddle may lie there. Or a much easier way may start from that complex.", "The barrier counts from a well 0.81 eV below the whole adsorbed gas, in which a ligand has passed to the surface (Al7–C128 formed). It isn't that of a direct exchange."]}, "run_times": ["relaxations with the learned potential PET-MAD and D3(BJ) (126 atoms): 54 s on 8 vCPUs (AMD EPYC).", "search for the step's paths with the learned potential PET-MAD and D3(BJ) (148 atoms): 10,489 s on 16 vCPUs (AMD EPYC).", "r²SCAN+rVV10 relaxation in VASP, with the learned potential PET-MAD choosing the steps, 7 runs (126 to 148 atoms): 483 to 1,434 s each on 32 vCPUs (AMD EPYC, Intel Xeon).", "r²SCAN+rVV10 single point in VASP, after a rough start in RPBE, 13 runs (126 to 148 atoms): 373 to 820 s each on 32 vCPUs (AMD EPYC, Intel Xeon).", "r²SCAN+rVV10 relaxation of a molecule in VASP, with the learned potential PET-MAD choosing the steps, 2 runs (8 to 22 atoms): 101 to 557 s each on 8 vCPUs (AMD EPYC, Intel Xeon).", "r²SCAN+rVV10 single point of a molecule in VASP, after a rough start in RPBE, 2 runs (8 to 22 atoms): 124 to 169 s each on 8 vCPUs (AMD EPYC, Intel Xeon).", "r²SCAN+rVV10 search for saddles and their ends in VASP, with the learned potential PET-MAD choosing the steps (148 atoms): 27,483 s on 32 vCPUs (AMD EPYC).", "rev-vdW-DF2 single point of a molecule in VASP, after a rough start in RPBE, 2 runs (8 to 22 atoms): 41 to 82 s each on 8 vCPUs (AMD EPYC).", "RPBE single point of a molecule in VASP, after a rough start in RPBE, 2 runs (8 to 22 atoms): 21 to 58 s each on 8 vCPUs (AMD EPYC).", "HSE06-D3(BJ) single point of a molecule in VASP, after a rough start in RPBE, 2 runs (8 to 22 atoms): 31 to 82 s each on 8 vCPUs (AMD EPYC).", "rev-vdW-DF2 single point in VASP, after a rough start in RPBE, 8 runs (126 to 148 atoms): 291 to 516 s each on 16 vCPUs (AMD EPYC, Intel Xeon).", "RPBE single point in VASP, after a rough start in RPBE, 8 runs (126 to 148 atoms): 245 to 503 s each on 16 vCPUs (AMD EPYC, Intel Xeon).", "HSE06-D3(BJ) single point in VASP, after a rough start in RPBE, 8 runs (126 to 148 atoms): 1,580 to 3,890 s each on 32 vCPUs (AMD EPYC, Intel Xeon).", "r²SCAN+rVV10 force constants by finite differences in VASP, 7 runs (126 to 148 atoms): 6,136 to 19,768 s each on 32 vCPUs (AMD EPYC).", "r²SCAN+rVV10 force constants by finite differences in VASP, 2 runs (8 to 22 atoms): 1,992 to 5,444 s each on 8 vCPUs (AMD EPYC).", "search for the lowest product with the learned potential PET-MAD and D3(BJ) (148 atoms): 929 s on 16 vCPUs (AMD EPYC)."]}